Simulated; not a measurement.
{"material": "amorphous SiO₂/largely crystalline HfO₂ with an oxide layer of 50% Ge and 50% Ra", "family": "dipole layers between amorphous silica and largely crystalline hafnia", "design": {"dopant": "Ra", "codopant": "Ge", "share": 50}, "added_cations_1e14_per_cm2": {"Ge": 3.63, "Ra": 3.63}, "method": "Learned potentials made this structure. NEP89 quenched the two films, and PET-MAD relaxed them, and then, with every mass set to 25 u, melted the middle of the stack at 5000 K, held it at 3200 K for 4.5 ps, cooled it to 1400 K in 9 ps and then to 100 K, and relaxed it. r²SCAN at 500 eV (PAW, Γ point, dipole correction) then relaxed it for up to 12 steps, towards 0.12 eV/Å. Atoms tagged 0 stayed where the potentials put them, and those tagged 2 moved as one body. The undoped stacks' and crystalline oxides' values were calculated beforehand in the DFT code, with the same PAW files. A threshold shift is the vacuum step of a blank, which is the same stack with a layer of HfO₂, less this stack's.", "check_against_measurements": "This method missed its check: for six elements, differences between mean shifts were 0.32 V off, where 0.25 was allowed and predicting no change gives 0.44. That supports a large change's direction, and not its size. The other quantities are unchecked. No measured shift was compared for Ge. No measured shift was compared for Ra.", "limits": "There is no silicon channel, gate metal or fixed charge, and the layer was put at the interface by hand. The potentials have no explicit long-range electrostatics. PET-MAD's energies favour large dipoles more than r²SCAN's do, so it probably exaggerates differences between layers. The slab's free faces can set its gap. The melt's height is fixed by an assumed volume for each oxide, which the added thickness mostly repeats.", "note": "This is one small glass. Its step scatters from glass to glass by 0.6 to 1.2 V, depending on the layer, so only the mean of many is a prediction. A state's shares are as the DFT code divides it among the atoms, and another division would give other shares.", "zero_of_the_shifts": "The blank only adds HfO₂ to HfO₂, which should shift nothing, yet its vacuum step lies 0.26 ± 0.05 V from that of the stack with no layer, for an unknown cause. So the zero of these shifts is unsure by about that much, and those from the blank were mostly more negative than the measured ones.", "threshold_shift_of_all_cells_V": {"mean": -0.895, "standard_error": 0.082, "cells": 118, "mean_from_the_stack_with_no_layer": -0.644}, "r2SCAN": {"vacuum_step_hafnia_less_silica_eV": -0.389, "slab_gap_eV": 4.125, "highest_filled_state_shares": {"O": 0.93, "Si": 0.0, "Hf": 0.03, "Ge": 0.01, "Ra": 0.03}, "lowest_empty_state_shares": {"O": 0.63, "Si": 0.06, "Hf": 0.16, "Ge": 0.1, "Ra": 0.04}, "threshold_shift_V": -0.878, "largest_force_left_eV_per_angstrom": 0.061, "dopants": {"Ge": {"effective_coordination_number": 4.24, "oxygen_bond_angstrom": 1.79, "share_of_its_oxygens_on_Si": 0.06, "share_of_its_oxygens_on_Hf": 0.88}, "Ra": {"effective_coordination_number": 7.02, "oxygen_bond_angstrom": 2.821, "share_of_its_oxygens_on_Si": 0.28, "share_of_its_oxygens_on_Hf": 0.79}}, "Si_O_Si_bridges": 44, "oxygens_on_one_Si": 8, "O_O_bonds": 0}, "structure_from_the_learned_potentials": {"cell_angstrom": [10.5, 10.5, 30.0], "elements": "O O Si O O O O O O Si Si O Si Si Si O O O Si O O O Si O O O Si Si O O Si O O O Si O Si O O Si O O O O O Si O Si O Si Si O O Si Si Si O O O O O Si O O O O Si Si O O O O Hf O O Hf Hf O O Hf O O O Hf O O O O O O O O O Hf O O O Hf Hf O O Hf O Hf O O Hf O Hf O Hf O O O Hf O Hf Hf O O O O O Hf Hf O Hf Hf Hf Hf O O O O O O Hf O O O O Hf O O O Ge Ge O Ra O Ra O O Ra O Ge O O O Ra O O Ge O", "tags": "01111011100000101111101111100001011011100010001001100011011011101101010121122121111122211211222211222111122221212111122222112112111111221122222211111111111111111111", "positions_angstrom": [[4.499, 5.243, 8.202], [1.803, 2.534, 10.001], [6.672, 6.104, 11.759], [5.443, 6.853, 12.515], [3.457, 8.621, 12.124], [5.368, 9.921, 8.032], [10.222, 2.879, 16.271], [9.973, 0.477, 10.623], [9.493, 8.249, 9.642], [0.792, 3.009, 8.852], [7.914, 2.068, 6.578], [8.447, 5.785, 8.711], [2.76, 0.124, 5.838], [0.438, 2.083, 6.067], [8.846, 6.759, 9.952], [2.792, 8.955, 5.424], [2.925, 6.38, 13.244], [1.587, 4.772, 11.337], [5.328, 1.261, 14.091], [9.818, 5.78, 10.807], [1.224, 8.971, 10.636], [0.823, 3.657, 5.683], [3.874, 7.049, 12.119], [5.984, 1.009, 10.03], [9.605, 8.876, 12.171], [7.996, 1.961, 11.352], [2.485, 1.51, 13.143], [3.788, 9.513, 8.225], [1.086, 4.467, 8.133], [6.609, 2.054, 5.573], [2.963, 7.455, 6.255], [3.792, 6.486, 10.569], [4.731, 3.863, 5.948], [5.787, 1.571, 12.55], [4.604, 5.269, 9.825], [4.02, 1.155, 5.419], [2.573, 3.538, 11.017], [2.201, 0.386, 12.037], [7.825, 8.132, 13.942], [8.201, 5.135, 7.254], [9.337, 1.757, 5.825], [6.716, 5.608, 6.685], [8.531, 0.036, 13.999], [8.079, 3.522, 7.282], [2.84, 0.066, 7.457], [6.01, 0.874, 8.447], [6.065, 5.175, 10.549], [5.057, 2.26, 6.105], [9.622, 5.495, 6.484], [9.525, 2.056, 10.836], [6.734, 0.924, 11.426], [3.342, 8.028, 7.732], [1.396, 0.926, 5.377], [5.08, 5.308, 6.673], [2.626, 9.585, 11.133], [0.059, 4.822, 11.854], [7.493, 1.018, 7.768], [2.93, 2.859, 12.419], [5.845, 10.315, 14.518], [1.676, 6.366, 6.272], [3.914, 3.892, 10.271], [8.264, 9.368, 12.934], [9.796, 2.911, 9.503], [4.261, 6.503, 5.874], [3.515, 9.793, 9.812], [10.418, 5.523, 13.328], [0.707, 5.04, 6.621], [10.162, 9.318, 10.71], [0.707, 1.94, 7.65], [7.612, 5.406, 12.892], [5.08, 1.998, 7.718], [7.593, 7.143, 10.911], [9.155, 4.501, 23.084], [1.102, 8.402, 17.766], [7.898, 1.753, 18.908], [3.904, 1.915, 24.189], [7.404, 1.916, 24.191], [0.336, 2.571, 18.95], [5.653, 5.864, 24.564], [3.735, 0.611, 20.443], [9.235, 9.928, 20.999], [3.629, 4.752, 18.461], [2.138, 1.942, 20.715], [0.278, 1.236, 20.622], [0.4, 8.638, 22.808], [9.156, 3.059, 24.613], [3.903, 8.637, 22.805], [9.808, 7.335, 19.987], [0.968, 5.26, 18.398], [3.908, 5.916, 22.605], [1.173, 8.468, 14.945], [2.994, 6.851, 16.353], [7.398, 8.636, 22.806], [9.148, 9.75, 23.091], [7.402, 5.917, 22.605], [9.149, 0.616, 24.563], [1.923, 9.935, 20.856], [2.991, 6.564, 18.323], [5.651, 9.754, 23.094], [7.408, 3.387, 22.797], [2.153, 3.057, 24.607], [0.505, 5.724, 20.425], [6.672, 3.991, 20.144], [7.44, 9.772, 15.688], [9.283, 4.686, 20.889], [0.404, 5.918, 22.604], [5.656, 4.504, 23.082], [5.652, 0.619, 24.57], [0.4, 7.16, 24.194], [1.955, 7.22, 19.981], [3.902, 7.162, 24.194], [4.867, 7.336, 18.758], [9.148, 8.305, 24.618], [5.625, 10.462, 20.984], [0.616, 8.761, 19.713], [4.07, 2.138, 19.218], [7.557, 0.42, 20.467], [0.402, 1.914, 24.188], [2.152, 5.862, 24.56], [3.906, 3.386, 22.796], [2.152, 0.615, 24.561], [0.4, 0.667, 22.604], [10.44, 0.066, 18.97], [9.661, 1.331, 17.587], [7.398, 7.161, 24.195], [8.684, 4.318, 18.328], [1.772, 6.479, 14.862], [2.152, 9.749, 23.089], [10.037, 4.848, 16.956], [8.791, 6.339, 14.321], [4.022, 9.899, 18.81], [2.486, 2.31, 17.004], [2.021, 4.494, 20.829], [8.017, 0.963, 16.463], [3.91, 0.667, 22.606], [2.152, 8.304, 24.616], [2.344, 3.283, 19.151], [10.339, 6.509, 15.797], [7.399, 0.667, 22.607], [0.404, 3.387, 22.793], [5.649, 8.308, 24.623], [2.156, 4.501, 23.082], [9.152, 5.864, 24.562], [5.654, 3.061, 24.609], [7.058, 9.323, 19.212], [0.128, 8.877, 16.326], [8.308, 3.435, 19.91], [1.452, 4.543, 15.558], [5.757, 3.351, 17.584], [1.305, 1.876, 14.216], [3.2, 9.988, 16.218], [5.834, 9.132, 16.799], [5.77, 2.462, 15.025], [7.281, 6.678, 20.113], [8.913, 8.598, 16.466], [1.468, 2.808, 15.719], [8.314, 5.013, 15.656], [8.974, 2.119, 21.002], [0.275, 0.158, 16.37], [8.295, 2.71, 14.178], [10.099, 3.19, 11.96], [3.7, 1.058, 14.09], [5.488, 8.975, 18.497], [7.222, 9.925, 11.793]]}, "structure_after_r2SCAN": {"cell_angstrom": [10.5, 10.5, 30.0], "elements": "O O Si O O O O O O Si Si O Si Si Si O O O Si O O O Si O O O Si Si O O Si O O O Si O Si O O Si O O O O O Si O Si O Si Si O O Si Si Si O O O O O Si O O O O Si Si O O O O Hf O O Hf Hf O O Hf O O O Hf O O O O O O O O O Hf O O O Hf Hf O O Hf O Hf O O Hf O Hf O Hf O O O Hf O Hf Hf O O O O O Hf Hf O Hf Hf Hf Hf O O O O O O Hf O O O O Hf O O O Ge Ge O Ra O Ra O O Ra O Ge O O O Ra O O Ge O", "tags": "01111011100000101111101111100001011011100010001001100011011011101101010121122121111122211211222211222111122221212111122222112112111111221122222211111111111111111111", "positions_angstrom": [[4.499, 5.243, 8.202], [1.816, 2.481, 9.964], [6.734, 5.954, 11.833], [5.471, 6.697, 12.535], [3.45, 8.422, 12.125], [5.368, 9.921, 8.032], [10.232, 2.268, 16.336], [10.054, 0.397, 10.563], [9.5, 8.164, 9.643], [0.792, 3.009, 8.852], [7.914, 2.068, 6.578], [8.447, 5.785, 8.711], [2.76, 0.124, 5.838], [0.438, 2.083, 6.067], [8.872, 6.68, 9.995], [2.792, 8.955, 5.424], [3.02, 6.103, 13.254], [1.589, 4.661, 11.355], [5.333, 0.981, 14.135], [9.836, 5.668, 10.825], [1.259, 8.832, 10.581], [0.823, 3.657, 5.683], [3.906, 6.858, 12.144], [5.978, 1.011, 10.025], [9.663, 8.813, 12.147], [8.033, 1.776, 11.345], [2.499, 1.304, 13.135], [3.788, 9.513, 8.225], [1.086, 4.467, 8.133], [6.609, 2.054, 5.573], [2.963, 7.455, 6.255], [3.817, 6.369, 10.571], [4.731, 3.863, 5.948], [5.821, 1.224, 12.59], [4.645, 5.169, 9.841], [4.02, 1.155, 5.419], [2.582, 3.43, 11.038], [2.278, 0.216, 11.988], [7.732, 7.858, 13.699], [8.201, 5.135, 7.254], [9.337, 1.757, 5.825], [6.716, 5.608, 6.685], [8.287, -0.202, 13.866], [8.079, 3.522, 7.282], [2.84, 0.066, 7.457], [6.01, 0.874, 8.447], [6.106, 5.068, 10.568], [5.057, 2.26, 6.105], [9.622, 5.495, 6.484], [9.55, 1.956, 10.814], [6.761, 0.742, 11.391], [3.342, 8.028, 7.732], [1.396, 0.926, 5.377], [5.08, 5.308, 6.673], [2.663, 9.404, 11.121], [0.06, 4.705, 11.888], [7.493, 1.018, 7.768], [2.874, 2.694, 12.428], [5.662, 9.993, 14.646], [1.676, 6.366, 6.272], [3.935, 3.799, 10.3], [8.2, 9.121, 12.777], [9.794, 2.862, 9.499], [4.261, 6.503, 5.874], [3.556, 9.697, 9.819], [10.446, 5.349, 13.386], [0.707, 5.04, 6.621], [10.21, 9.234, 10.685], [0.707, 1.94, 7.65], [7.663, 5.226, 12.947], [5.08, 1.998, 7.718], [7.633, 7.02, 10.975], [9.28, 3.598, 23.064], [1.011, 7.726, 17.766], [7.937, 0.995, 18.94], [4.029, 1.011, 24.17], [7.529, 1.012, 24.172], [0.468, 1.769, 18.985], [5.778, 4.96, 24.545], [3.858, -0.245, 20.385], [9.35, 9.008, 20.991], [3.696, 3.986, 18.451], [2.288, 1.11, 20.725], [0.418, 0.434, 20.626], [0.525, 7.734, 22.788], [9.281, 2.156, 24.594], [4.028, 7.734, 22.785], [9.869, 6.462, 19.952], [1.022, 4.468, 18.396], [4.032, 5.012, 22.586], [1.27, 7.879, 14.898], [3.038, 6.226, 16.39], [7.523, 7.732, 22.787], [9.273, 8.846, 23.072], [7.526, 5.014, 22.586], [9.274, -0.288, 24.544], [2.004, 9.114, 20.784], [3.113, 5.806, 18.335], [5.776, 8.85, 23.074], [7.533, 2.484, 22.778], [2.278, 2.153, 24.588], [0.608, 4.91, 20.413], [6.751, 3.175, 20.269], [7.37, 9.282, 15.508], [9.415, 3.815, 20.891], [0.529, 5.014, 22.585], [5.781, 3.6, 23.063], [5.777, -0.285, 24.551], [0.525, 6.257, 24.174], [2.008, 6.446, 19.944], [4.027, 6.258, 24.174], [5.008, 6.534, 18.676], [9.272, 7.402, 24.599], [5.753, 9.595, 20.947], [0.588, 7.976, 19.707], [4.172, 1.297, 19.177], [7.691, -0.451, 20.428], [0.527, 1.01, 24.168], [2.276, 4.958, 24.541], [4.031, 2.482, 22.776], [2.277, -0.289, 24.541], [0.524, -0.237, 22.585], [10.377, -0.684, 18.984], [9.698, 0.641, 17.607], [7.523, 6.258, 24.176], [8.731, 3.55, 18.345], [1.848, 5.916, 14.871], [2.276, 8.845, 23.069], [10.061, 4.254, 16.995], [8.841, 6.147, 14.512], [4.159, 9.09, 18.71], [2.494, 1.652, 16.955], [2.134, 3.672, 20.82], [8.023, 0.29, 16.509], [4.034, -0.237, 22.587], [2.276, 7.401, 24.597], [2.474, 2.468, 19.152], [10.498, 6.011, 15.95], [7.524, -0.236, 22.588], [0.529, 2.483, 22.774], [5.774, 7.405, 24.603], [2.28, 3.597, 23.063], [9.277, 4.96, 24.543], [5.779, 2.158, 24.589], [7.178, 8.526, 19.087], [0.16, 8.152, 16.265], [8.376, 2.613, 19.952], [1.408, 3.967, 15.517], [5.913, 2.632, 17.644], [1.24, 1.461, 14.156], [3.283, 9.383, 16.087], [5.933, 8.347, 16.643], [5.882, 2.151, 15.03], [7.326, 5.844, 20.144], [8.922, 7.871, 15.897], [1.447, 2.238, 15.737], [8.384, 4.687, 15.72], [9.085, 1.244, 21.0], [0.211, -0.562, 16.363], [8.343, 2.468, 14.148], [10.112, 3.069, 11.953], [3.693, 0.919, 14.131], [5.619, 8.168, 18.345], [7.246, 9.708, 11.559]]}, "run_times": ["melt and quench of 2 cells with the learned potential PET-MAD, 64 runs (164 atoms): 2,034 to 4,594 s each on 4 vCPUs (AMD EPYC, Intel Xeon).", "r²SCAN relaxation, 128 runs (164 atoms): 271 to 3,019 s each on 16 vCPUs (AMD EPYC, Intel Xeon).", "HSE06 single point, 4 runs (164 atoms): 438 to 837 s each on 16 vCPUs (AMD EPYC, Intel Xeon)."]}